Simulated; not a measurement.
{"formula": "CoSeO3·H2O", "space_group": "P2_1/c", "property": "effective masses", "method": {"name": "r²SCAN+U+rVV10 without spin–orbit coupling or phonons, as the bare bands' conductivity masses, averaged over each edge's carriers at 300 K", "program": "The DFT code and BoltzTraP2 26.3.1"}, "notes": ["The layers lie in the ab plane.", "A carrier's mass is the harmonic mean over directions.", "The distance to the next band is the least at one k-point, among the states within 0.1 eV of the edge.", "The moments are held in their order, which a real crystal may have lost at 300 K. Another order, even of nearly the same energy, can halve or double a heavy mass.", "Values are capped at 50 mₑ. A heavier mass is only rough, and the interpolation's noise can make it far too light.", "These masses can depend strongly on the U, and with the same U two codes differed by a quarter in one of our tests. Real carriers in such a crystal may hop as small polarons, which are left out.", "Coordinates of k are in the reciprocal axes of the conventional cell.", "The remaining notes are on the crystal's structure and ground state.", "In our tests on oxides, the gap in r²SCAN with a U missed measured ones by 0.5 eV on average, and was about as often too wide as too narrow.", "r²SCAN+U+rVV10 can choose the wrong magnetic order, or give one to a crystal that really has none."], "caution": "Some of these results are doubtful; see the notes after them.", "structure": {"cell": {"a": 5.657, "b": 4.761, "c": 13.16, "beta": 103.16}, "sites": [["Co", "4e", 0.2383, 0.1829, 0.2315], ["H", "4e", 0.0255, 0.7093, 0.612], ["H", "4e", 0.3015, 0.7348, 0.1279], ["Se", "4e", 0.3317, 0.7316, 0.9016], ["O", "4e", 0.0676, 0.5859, 0.827], ["O", "4e", 0.1789, 0.6163, 0.6118], ["O", "4e", 0.309, 0.0708, 0.8696], ["O", "4e", 0.4836, 0.0865, 0.6747]], "relaxed_in": "r²SCAN+U+rVV10 (U = 2.3 eV on Co)", "starting_structure": "a calculated one from the Materials Project"}, "values": {"electron_mass_mₑ": 45, "electron_masses_by_direction_mₑ": {"along b": 25, "at 3° from [10−1]": "over 50", "at 23° from the normal to the bc plane": "over 50"}, "electron_mass_within_layers_mₑ": 38, "electron_density_of_states_mass_mₑ": 23, "effective_density_of_conduction_states_at_300_K_per_cm3": 2.7e+21, "conduction_bottom_at": "near k = (0.38, 0.5, −0.1)", "distance_to_the_next_conduction_band_of_its_spin_eV": 0.0, "hole_mass_mₑ": 3.9, "hole_masses_by_direction_mₑ": {"along a": 2.0, "along b": 4.2, "normal to the ab plane": 46}, "hole_mass_within_layers_mₑ": 2.7, "hole_density_of_states_mass_mₑ": 7.2, "effective_density_of_valence_states_at_300_K_per_cm3": 4.8e+20, "valence_top_at": "Γ", "distance_to_the_next_valence_band_of_its_spin_eV": 0.0}, "ground_state": {"method": "r²SCAN+U+rVV10", "program": "dft", "energy_above_hull_meV_per_atom": 8, "magnetic_order": "antiferromagnetic"}, "notes_on_the_results": {"notes": ["Electrons, whose edge lies at a point near k = (0.38, 0.5, −0.1): 24.6 mₑ along b, 65 at 3° from [10−1] and 91 at 23° from the normal to the bc plane, with a harmonic mean of 44.7. Within the layers the mass runs from 24.6 mₑ along b to 79 along a, with a harmonic mean of 37.5, or 33.0 with the heavier counted as 50. Their density-of-states mass, with all bands and valleys, is 22.8 mₑ. At the edge's own wavevector, the next band of its spin lies 0.02 eV higher. Among the states within 0.1 eV of the edge, that vertical distance falls to zero.", "Two bands of one spin meet at the valence top, to within 5 meV."], "on_the_method": {"known_error": "We have no test on magnets or on bands as narrow as its electrons' and holes', whose masses depend strongly on the functional and the U, and whose real carriers often hop as small polarons."}}, "run_times": {"this_property": ["r²SCAN+U+rVV10 single point with band energies, 6 runs (32 atoms, 120 k-points, spin-polarised): from 42 s (bands at 1 k-point) to 3.7 min (bands at 320 k-points) on 16 vCPUs (AMD EPYC), summing to 12 min.", "BoltzTraP2, band interpolation and Boltzmann transport (32 atoms, 20 bands, 337 irreducible k-points): 14 s on 4 vCPUs (AMD EPYC).", "Together these used 3.3 vCPU-hours."]}}